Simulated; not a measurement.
{"formula": "La4CSe2S", "space_group": "P2/m", "property": "optical response and colour of a metal", "method": {"name": "r²SCAN+rVV10", "program": "dft", "known_error": "In our tests on 21 metals, its reflectance near 633 nm missed the measured one by 4 percentage points in the median, but by 19 to 28 in copper, TiN and AuAl₂, and in an earlier test by 38 in VN."}, "notes": ["The spectrum is that of independent particles, without local fields or spin–orbit coupling. The free electrons' damping isn't calculated, but taken as 0.1 eV. The transitions between bands are smeared by 0.1 eV, and their lifetimes, which would smooth peaks and dips, are left out.", "A reflectance is a flat surface's at normal incidence, and the colour is that of its mirror reflection in daylight. They and ε are means over polarisations. The film is free-standing and has that mean ε, and the sunlight is AM1.5G. The sphere is far smaller than the wavelength, and a value for a range is a mean over photon energy. The dip is the lowest clear local minimum from 390 to 750 nm, and its place is only rough.", "r²SCAN+rVV10 misplaces the f levels of La, so the transitions from or to them are unreliable.", "The lowest plasmon is taken as the first energy at which ε₁ rises through zero with an ε₂ under 2, or under 5 if that zero is sharp. The strongest peak of energy loss can lie far higher. Over 8 eV ε₁ often grazes zero, so the plasmon can be many eV wide, and another zero could have counted. Its energy hasn't been tested against measurement."], "values": {"unscreened_plasma_energy_of_free_electrons_eV": 2.89, "least_unscreened_plasma_energy_over_polarisations_eV": 2.63, "polarisation_of_plasmon_and_onset": "in the direction in which the crystal conducts best", "lowest_plasmon_eV": 11.57, "interband_onset_eV": null, "reflectance_percent": {"450 nm": 19, "550 nm": 16, "633 nm": 22, "650 nm": 23}, "permittivity_at_633_nm": {"ε1": 1.9, "ε2": 4.1}, "dip_in_reflectance": {"wavelength_nm": 540, "reflectance_percent": 16}, "interband_ε2": {"0.5 eV": 38, "0.75 eV": 13, "1 eV": 8.9, "1.25 eV": 4.9, "1.5 eV": 4.3, "2 eV": 3.8, "3 eV": 3.2, "5 eV": 6.8}, "colour_CIELAB": {"L*": 49, "a*": 8, "b*": -4, "C*": 9}, "sunlight_absorbed_by_an_opaque_piece_percent": 64, "daylight_through_a_10_nm_film_percent": 71, "width_of_hyperbolic_range_eV": 0.0, "absorption_of_a_small_sphere_in_water_um2_per_um3": {"400 to 700 nm": 13, "700 to 1350 nm": 18}, "mean_interband_ε2_from_800_to_2500_nm": 11}, "structure": {"cell": {"a": 7.192, "b": 4.112, "c": 7.34, "beta": 108.7}, "sites": [["La", "2m", 0.2385, 0, 0.7765], ["La", "2n", 0.2208, 0.5, 0.2148], ["C", "1a", 0, 0, 0], ["Se", "1f", 0, 0.5, 0.5], ["Se", "1g", 0.5, 0, 0.5], ["S", "1e", 0.5, 0.5, 0]], "relaxed_in": "r²SCAN+rVV10", "starting_structure": "a calculated one from the Alexandria database"}, "ground_state": {"method": "r²SCAN+rVV10", "program": "dft", "energy_above_hull_meV_per_atom": 8, "magnetic_order": "none"}, "notes_on_the_results": {"notes": ["The free electrons' plasma energy is 2.89 eV (3.2 nearly perpendicular to the bc plane, 2.8 along b and 2.6 at 7° from c). The plasmon is given for light polarised in the direction in which the crystal conducts best. That polarisation's ε₁ first rises through zero at 1.47 eV, but with an ε₂ of 3.6 that is too damped to count as a plasmon. With such a loss a zero counts only if its width is under a fifth of its energy, and this one's width is 0.45 eV. The lowest zero that is sharp, or has little loss, is the plasmon at 11.57 eV.", "Up to 8 eV, the mean ε₂ of the transitions between bands has a local peak of 9.5 at 6.6 eV. For light polarised in the direction in which the crystal conducts best, the ε₂ of the transitions between bands is already over 1 at 0.3 eV, the lowest energy that is looked at, so no onset is given. A clear window, in which it stays under 1 just above the plasmon, is looked for only where the plasmon lies under 5 eV.", "At 633 nm, depending on the polarisation, the reflectance runs from 18 to 25%, a contrast of 7 points.", "Between 0.5 and 5 eV, a small sphere of it in water absorbs with its most prominent peak at 1.32 eV, where its cross-section for each volume is 30 μm² per μm³ and ε is −2.9 + 3.9i for the polarisation that absorbs most. The sphere's plasmon needs ε₁ near −3.5 and a small ε₂.", "From 6.59 eV to 6.79 eV, ε₁ is negative for one polarisation and positive for another, and that is the widest of several such stretches. But to count as hyperbolic it has to be larger in size than ε₂ in both, and no such range is 0.05 eV wide. Within that stretch it comes nearest at 6.69 eV, where ε is −1.2 + 9.5i at 20° from a and 1.1 + 9.4i at 39° from c."]}, "run_times": {"this_property": ["r²SCAN+rVV10 single point with independent-particle optics (8 atoms, 300 k-points, 150-point k-mesh for the optics, 149 bands, k·p interpolation between the k-points): 48 s on 16 vCPUs (AMD EPYC)."]}}